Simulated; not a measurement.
{"formula": "YbMg2Bi2", "space_group": "P-3m1", "property": "Seebeck coefficient against doping and temperature", "of": {"carriers": "electrons"}, "method": {"name": "Boltzmann equation at a constant relaxation time, on r²SCAN's bands with spin–orbit coupling and without rVV10", "program": "The DFT code and BoltzTraP2 26.3.1", "known_error": "In our tests on six undoped semimetals at 300 K, it had the wrong sign in four, and missed the measured coefficients by 9 to 177 μV/K. In later tests with the DFT code on ScAs and WSi₂, whose bands overlap by over 1 eV, it had the right signs, and missed their small coefficients by up to 7 μV/K. Our only test on a doped crystal whose bands overlap by over 0.1 eV in r²SCAN was Cu₃SbSe₄, which is really a semiconductor, and there it missed measured coefficients by up to 340 μV/K."}, "notes": ["BoltzTraP2 interpolated the bands from 637 k-points that symmetry leaves distinct, and misses further points near the edges by about 2 meV.", "Each mass is that of one parabolic band with as many electrons and the same conductivity or Seebeck coefficient. Those are of the electrons alone, and count the undoped crystal's own among them.", "The values without an axis are for grains of all orientations side by side.", "While one sign of carrier conducts, the coefficient depends on how the relaxation time changes with energy, and not on its length. The second set of values has scattering in proportion to the density of states, which in doped crystals missed measurements by more, nearly always falling short, and sometimes had the wrong sign. Among undoped semimetals it had the measured sign in CoSi, NbP, NbAs, TaAs and ScAs, but on r²SCAN's bands not in Fe₂VAl.", "Doping only moves the Fermi level in the static crystal's bands, which is crude at 10²¹ per cm³. Phonon drag and polarons are left out, and whether the crystal can be so doped or so heated isn't calculated.", "The remaining notes are on the crystal's structure and ground state.", "r²SCAN binds trivalent Yb too weakly, by about 0.6 eV for each Yb atom beyond its usual error, and divalent YbCl₂ by 0.4, in our tests against measurement."], "caution": "Some of these results are doubtful; see the notes after them.", "values": {"net_doping_per_cm3": [1e+18, 1e+19, 1e+20, 1e+21], "seebeck_coefficient_microvolt_per_K": {"300 K": [-65, -64, -62, -34], "600 K": [-86, -86, -84, -62], "900 K": [-93, -93, -92, -77]}, "seebeck_coefficient_with_scattering_by_density_of_states_microvolt_per_K": {"300 K": [-70, -69, -61, -17], "600 K": [-54, -54, -52, -32], "900 K": [-54, -54, -53, -39]}, "seebeck_coefficient_by_axis_microvolt_per_K": {"a": {"300 K": [-67, -67, -65, -34], "600 K": [-87, -87, -85, -62], "900 K": [-94, -94, -92, -77]}, "c": {"300 K": [-41, -41, -41, -39], "600 K": [-79, -79, -78, -61], "900 K": [-87, -87, -85, -70]}}, "conductivity_over_relaxation_time_1e18_per_ohm_m_s": {"300 K": [23, 24, 26, 82], "600 K": [49, 49, 51, 85], "900 K": [76, 77, 78, 100]}, "conductivity_over_relaxation_time_by_axis_1e18_per_ohm_m_s": {"a": {"300 K": [32, 32, 35, 110], "600 K": [67, 68, 70, 120], "900 K": [100, 100, 110, 140]}, "c": {"300 K": [7.1, 7.1, 7.5, 21], "600 K": [13, 13, 13, 22], "900 K": [20, 20, 20, 26]}}, "undoped_seebeck_coefficient_microvolt_per_K": {"300 K": -65, "600 K": -86, "900 K": -93}, "undoped_seebeck_coefficient_with_scattering_by_density_of_states_microvolt_per_K": {"300 K": -70, "600 K": -54, "900 K": -54}, "undoped_seebeck_coefficient_by_axis_microvolt_per_K": {"a": {"300 K": -67, "600 K": -87, "900 K": -94}, "c": {"300 K": -41, "600 K": -79, "900 K": -87}}, "undoped_conductivity_over_relaxation_time_1e18_per_ohm_m_s": {"300 K": 23, "600 K": 49, "900 K": 76}, "undoped_conductivity_over_relaxation_time_by_axis_1e18_per_ohm_m_s": {"a": {"300 K": 32, "600 K": 67, "900 K": 100}, "c": {"300 K": 7.1, "600 K": 13, "900 K": 20}}, "undoped_carriers_of_each_sign_per_cm3": {"300 K": 2.4e+20, "600 K": 5.7e+20, "900 K": 9.8e+20}, "fermi_level_above_the_conduction_band_bottom_eV": {"300 K": [0.13, 0.13, 0.14, 0.32], "600 K": [0.22, 0.22, 0.23, 0.33], "900 K": [0.29, 0.29, 0.3, 0.37]}, "conductivity_mass_in_electron_masses": {"300 K": [0.29, 0.29, 0.3, 0.34], "600 K": [0.33, 0.33, 0.33, 0.36], "900 K": [0.36, 0.36, 0.36, 0.38]}, "seebeck_mass_in_electron_masses": {"300 K": [0.95, 0.95, 0.96, 1.1], "600 K": [1.1, 1.1, 1.1, 1.1], "900 K": [1.1, 1.1, 1.1, 1.1]}, "highest_power_factor_over_relaxation_time_1e10_W_per_m_K2_s": {"300 K": 11, "600 K": 37, "900 K": 66}, "doping_at_that_power_factor_per_cm3": {"300 K": 5e+20, "600 K": 1e+17, "900 K": 1e+17}, "seebeck_coefficient_at_that_power_factor_microvolt_per_K": {"300 K": -48, "600 K": -86, "900 K": -93}, "overlap_of_these_bands_eV": 0.16}, "structure": {"cell": {"a": 4.721, "c": 7.566}, "sites": [["Yb", "1a", 0, 0, 0], ["Mg", "2d", "1/3", "2/3", 0.3694], ["Bi", "2d", "1/3", "2/3", 0.7623]], "relaxed_in": "r²SCAN+rVV10", "starting_structure": "a measured one from the Crystallography Open Database"}, "ground_state": {"method": "r²SCAN+rVV10", "program": "dft", "energy_above_hull_meV_per_atom": 0, "magnetic_order": "none"}, "notes_on_the_results": {"notes": ["The undoped crystal's own electrons and holes change the coefficient by 10 μV/K or more up to 10²⁰ per cm³ at 300 K, up to 10²⁰ at 600 K and up to 10²¹ at 900 K, and the second set's often at heavier doping and lower temperature too. Those values hang on the overlap, and on giving electrons and holes the same relaxation time. r²SCAN can close a real gap.", "The bands have an overlap of 0.16 eV, against a gap or overlap of under 0.05 eV without spin–orbit coupling. A narrow gap or an overlap can change much with the method, and these results with it. r²SCAN puts empty f bands too low and filled ones too high, so these results would be unreliable if the narrow f bands of Yb lay near a band edge, which this calculation doesn't tell.", "Within 0.3 eV of their bottom, the conduction bands have minima at M (3 valleys) and at Γ (one valley, 0.17 eV higher). Valleys with a barrier of under 15 meV between them count as one.", "If the real crystal has a gap, even HSE06 may leave it too narrow or closed, since the structure was relaxed without one, which can move the bonds that set it.", "The undoped values hang on the overlap, and the coefficient above all on the assumption that electrons and holes have the same relaxation time.", "The highest power factor is sought among the dopings of 10¹⁷ to 10²¹ per cm³ that give the coefficient the carriers' own sign, and leave the Fermi level within 0.5 eV of the overlap. At 600 and 900 K it is still rising at one of those limits. At 300, 600 and 900 K its coefficient is under 100 μV/K in size, so the carriers' own conduction of heat would leave a poor thermoelectric.", "The remaining notes are on the crystal's structure and ground state.", "r²SCAN puts ytterbium's filled 4f states too high, which often closes a gap. In that functional the crystal's electrons nearly fill whole bands, so the real one may well be a semiconductor.", "Spin–orbit coupling takes the ground state's density of states at the Fermi level from 0.09 to 2.25 per eV per atom. So large a change may come from a sharp peak, and is then unreliable."]}, "run_times": {"this_property": ["r²SCAN single point, 3 runs (5 atoms): from 6 s (288 k-points) to 11 s (756 k-points) on 4 vCPUs, summing to 26 s.", "r²SCAN single point with band energies, 3 runs (5 atoms, 450 k-points): from 10 s (bands at 11 k-points) to 19 s (bands at 190 k-points) on 4 vCPUs (Intel Xeon), summing to 40 s.", "r²SCAN single point with band energies (5 atoms, 450 k-points, bands at 639 k-points): 11 s on 16 vCPUs (AMD EPYC).", "r²SCAN+SOC single point with band energies, 4 runs (5 atoms, 450 k-points): from 13 s (bands at 38 k-points) to 29 s (bands at 254 k-points) on 16 vCPUs (AMD EPYC), summing to 83 s.", "BoltzTraP2, band interpolation and Boltzmann transport (5 atoms, 9 bands, 637 irreducible k-points): 25 s on 4 vCPUs (Intel Xeon).", "BoltzTraP2, band interpolation and search for valleys (5 atoms, 9 bands, 637 irreducible k-points): 22 s on 4 vCPUs (Intel Xeon).", "Together these used 33 vCPU-minutes."]}}